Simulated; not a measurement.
{"formula": "EuRhIn2", "space_group": "Cmcm", "property": "magnetic ground state among collinear orders", "method": {"name": "r²SCAN", "program": "dft", "known_error": "On compounds whose moments are Eu's in our tests, it told rightly whether a magnet has a net moment or is an antiferromagnet in 40 of 65, gave a net moment to 25 of the 51 antiferromagnets, and gave moments to all 6 that have no magnetic order. Its competing phases and elements may have used one too. Put on one zero, their energies agreed within 0.13 meV per atom in nine of ten, but about one magnetic run in fifty ended in another state."}, "notes": ["The moments are spins alone, and a site's is that within a sphere whose radius is about 0.4 of its atom's shortest bond.", "The polarisation is averaged over about 0.1 eV.", "Eu's filled 4f levels lie too high, and can add states of one spin at the Fermi level, so the polarisation may be far too large.", "r²SCAN puts Eu's filled 4f levels too high, which narrows the gap of a compound of divalent Eu or closes it, and its volume can be 5% too small. It also binds trivalent Eu too weakly, by about 0.6 eV for each Eu atom beyond its usual error, in our test against measurement.", "r²SCAN can choose the wrong magnetic order in a metal."], "caution": "Some of these results are doubtful; see the notes after them.", "values": {"magnetic_order": "ferromagnetic", "kind_of_order_is_decided_in_this_method": true, "net_moment_μB_per_formula_unit": 6.93, "magnetisation_T": 0.88, "site_moments_μB": {"Eu": 6.73, "Rh": -0.1}, "spin_polarisation_at_fermi_level_percent": 39, "list_of_orders": [{"order": "parallel spins", "energy_meV_per_magnetic_atom": 0}, {"order": "spins opposed in half of the Eu–Eu pairs at 4.24 Å, none at 4.36 Å and none at 5.64 Å", "energy_meV_per_magnetic_atom": 5.9}, {"order": "spins opposed in all of the Eu–Eu pairs at 4.24 Å, all at 4.36 Å and half at 5.64 Å", "energy_meV_per_magnetic_atom": 7.3}, {"order": "spins opposed in none of the Eu–Eu pairs at 4.24 Å, all at 4.36 Å and half at 5.64 Å", "energy_meV_per_magnetic_atom": 10.1}]}, "structure": {"cell": {"a": 4.379, "b": 10.414, "c": 8.023}, "sites": [["Eu", "4c", 0, 0.0625, 0.25], ["Rh", "4c", 0, 0.7848, 0.25], ["In", "8f", 0, 0.3494, 0.052]], "relaxed_in": "r²SCAN", "starting_structure": "a calculated one from the Materials Project"}, "ground_state": {"method": "r²SCAN", "program": "dft", "energy_above_hull_meV_per_atom": 0}, "notes_on_the_results": {"notes": ["By their coarse meshes of k-points, the list's energies can be several meV off.", "Learned potentials relaxed some other structures of this formula and put them higher, and DFT didn't calculate them, so one may still be lower.", "This is the lowest state found from ten collinear starts. The list's distances and energies, per Eu, are from rougher runs with fewer k-points, on the structure relaxed from parallel spins. With the two compared states relaxed and with the full k-points, the best other state lies 5.5 meV per Eu higher. The list leaves out further states, from +10.8 up."]}}